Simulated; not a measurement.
{"formula": "CrTe2", "space_group": "P6_3/mmc", "property": "altermagnetism and spin splitting", "method": {"name": "r²SCAN+rVV10", "program": "dft", "known_error": "Its classing of a given order agreed with a second analysis for all 137 antiferromagnets in our tests, so it is as sure as the calculated order and structure."}, "notes": ["These values belong to the calculated collinear order, which may well not be the real one, and another order would have others.", "The values leave out spin–orbit coupling.", "The remaining notes are on the crystal's structure and ground state.", "A non-collinear magnetic order, of which none was calculated, may be lower.", "r²SCAN+rVV10 can give a metal moments that are too large, or that the real one lacks, and can choose the wrong order.", "r²SCAN's large moments on Cr made several metals' volumes over 5% too large in our tests."], "caution": "The crystal's structure or ground state is in some doubt; see the notes after the results.", "structure": {"cell": {"a": 3.654, "c": 13.373}, "sites": [["Cr", "2c", "1/3", "2/3", 0.25], ["Te", "4f", "1/3", "2/3", 0.6231]], "relaxed_in": "r²SCAN+rVV10", "starting_structure": "a guess, made by putting other elements into a known structure and scaling its cell"}, "values": {"is_altermagnet": false, "largest_spin_moment_within_a_sphere_μB": 2.8}, "ground_state": {"method": "r²SCAN+rVV10", "program": "dft", "energy_above_hull_meV_per_atom": 170, "magnetic_order": "antiferromagnetic"}, "notes_on_the_results": {"notes": ["In the calculated order, spins are opposed in 2/3 of the Cr–Cr pairs at 3.65 Å. The real crystal's pattern can be another.", "It isn't an altermagnet, since a translation takes one spin's atoms to the other's, which makes the two spins' bands the same at every k-point. None of the orders that were searched is one.", "The remaining notes are on the crystal's structure and ground state.", "Another structure of this formula, one from the Materials Project in space group P-3m1, lies 152 meV per atom below the crystal.", "In its magnetic order, a distortion strains the crystal by up to 0.8% and shifts atoms by up to 0.04 Å, which is averaged out in the structure that is given."]}}